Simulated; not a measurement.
{"series": "decomposition of an adsorbed fragment, as the site changes (reaction: BH* → B* + H*; crystal: Si; face: (001)-2×1; cover of the other sites: none; top layers: with its top layer of Ge)", "what_changes": "the site", "about": "These values are gathered from the members' own records, and the series may have further members that aren't given here. A pair of members is compared in the methods that have both. The methods disagree on it if two put it in opposite orders, each by more than any stated margin, and it's otherwise too close to tell if one is within that margin. Signs are counted likewise. A percentage is null where the mean size is within the margin. Agreement between methods doesn't show that they're right.", "quantities": [{"quantity": "the barrier from the lowest earlier minimum on the surface to the saddle, in eV", "methods_and_checks": ["Plane-wave PAW DFT on slabs in the DFT code, with no zero-point terms. A learned potential proposed the structures, r²SCAN+rVV10 converged them, and any other method is a single point on those. This sort of step missed our check against measurements. Against a barrier that we estimated from the measured lifetime of SiH₃ on Si(001) and an assumed prefactor, with zero-point terms added and the lowest of our mechanisms, r²SCAN+rVV10 was 0.34 eV too low (36% of its size). On the same structures the error was 0.34 eV (37%) in HSE06-D3(BJ), 0.53 eV (56%) in rev-vdW-DF2, 0.40 eV (43%) in RPBE. RPBE has no dispersion term, so can put a state that dispersion binds, as it does a large adsorbed molecule, far too high. The methods' agreement is therefore also counted without it."], "members": [{"member": "bridging neighbouring atoms of two dimers in one row (Ge and Ge)", "note": "Its own record lists a doubt.", "r²SCAN+rVV10": 2.58, "HSE06-D3(BJ)": 2.82, "rev-vdW-DF2": 2.4, "RPBE": 2.44}, {"member": "bridging the two atoms of one dimer (Ge and Ge)", "note": "Its own record lists a doubt.", "r²SCAN+rVV10": 1.73, "HSE06-D3(BJ)": 1.72, "rev-vdW-DF2": 1.52, "RPBE": 1.56}], "agreement": {"margin": 0.03, "all methods but RPBE": {"on_each_member's_sign": {"agree": 2, "disagree": 0}, "on_each_pair's_order": {"agree": 1, "disagree": 0}}, "all methods": {"on_each_member's_sign": {"agree": 2, "disagree": 0}, "on_each_pair's_order": {"agree": 1, "disagree": 0}}, "HSE06-D3(BJ) against r²SCAN+rVV10": {"on_each_member's_sign": {"agree": 2, "disagree": 0}, "on_each_pair's_order": {"agree": 1, "disagree": 0}, "mean_difference": 0.115, "mean_absolute_difference_as_percent_of_the_mean_size": 5.8, "mean_absolute_difference_in_changes_between_members_as_percent_of_their_mean_size": 29.4}, "rev-vdW-DF2 against r²SCAN+rVV10": {"on_each_member's_sign": {"agree": 2, "disagree": 0}, "on_each_pair's_order": {"agree": 1, "disagree": 0}, "mean_difference": -0.195, "mean_absolute_difference_as_percent_of_the_mean_size": 9.0, "mean_absolute_difference_in_changes_between_members_as_percent_of_their_mean_size": 3.5}, "RPBE against r²SCAN+rVV10": {"on_each_member's_sign": {"agree": 2, "disagree": 0}, "on_each_pair's_order": {"agree": 1, "disagree": 0}, "mean_difference": -0.155, "mean_absolute_difference_as_percent_of_the_mean_size": 7.2, "mean_absolute_difference_in_changes_between_members_as_percent_of_their_mean_size": 3.5}}}, {"quantity": "the largest rise on the whole way from the reactants to the products, any desorption included, in eV", "methods_and_checks": ["Plane-wave PAW DFT on slabs in the DFT code, with no zero-point terms. A learned potential proposed the structures, r²SCAN+rVV10 converged them, and any other method is a single point on those. This sort of step missed our check against measurements. Against a barrier that we estimated from the measured lifetime of SiH₃ on Si(001) and an assumed prefactor, with zero-point terms added and the lowest of our mechanisms, r²SCAN+rVV10 was 0.34 eV too low (36% of its size). On the same structures the error was 0.34 eV (37%) in HSE06-D3(BJ), 0.53 eV (56%) in rev-vdW-DF2, 0.40 eV (43%) in RPBE. RPBE has no dispersion term, so can put a state that dispersion binds, as it does a large adsorbed molecule, far too high. The methods' agreement is therefore also counted without it."], "members": [{"member": "bridging neighbouring atoms of two dimers in one row (Ge and Ge)", "note": "Its own record lists a doubt.", "r²SCAN+rVV10": 2.58, "HSE06-D3(BJ)": 2.82, "rev-vdW-DF2": 2.4, "RPBE": 2.44}, {"member": "bridging the two atoms of one dimer (Ge and Ge)", "note": "Its own record lists a doubt.", "r²SCAN+rVV10": 1.73, "HSE06-D3(BJ)": 1.72, "rev-vdW-DF2": 1.52, "RPBE": 1.56}], "agreement": {"margin": 0.03, "all methods but RPBE": {"on_each_member's_sign": {"agree": 2, "disagree": 0}, "on_each_pair's_order": {"agree": 1, "disagree": 0}}, "all methods": {"on_each_member's_sign": {"agree": 2, "disagree": 0}, "on_each_pair's_order": {"agree": 1, "disagree": 0}}, "HSE06-D3(BJ) against r²SCAN+rVV10": {"on_each_member's_sign": {"agree": 2, "disagree": 0}, "on_each_pair's_order": {"agree": 1, "disagree": 0}, "mean_difference": 0.115, "mean_absolute_difference_as_percent_of_the_mean_size": 5.8, "mean_absolute_difference_in_changes_between_members_as_percent_of_their_mean_size": 29.4}, "rev-vdW-DF2 against r²SCAN+rVV10": {"on_each_member's_sign": {"agree": 2, "disagree": 0}, "on_each_pair's_order": {"agree": 1, "disagree": 0}, "mean_difference": -0.195, "mean_absolute_difference_as_percent_of_the_mean_size": 9.0, "mean_absolute_difference_in_changes_between_members_as_percent_of_their_mean_size": 3.5}, "RPBE against r²SCAN+rVV10": {"on_each_member's_sign": {"agree": 2, "disagree": 0}, "on_each_pair's_order": {"agree": 1, "disagree": 0}, "mean_difference": -0.155, "mean_absolute_difference_as_percent_of_the_mean_size": 7.2, "mean_absolute_difference_in_changes_between_members_as_percent_of_their_mean_size": 3.5}}}, {"quantity": "the reaction energy, in eV", "methods_and_checks": ["Plane-wave PAW DFT on slabs in the DFT code, with no zero-point terms. A learned potential proposed the structures, r²SCAN+rVV10 converged them, and any other method is a single point on those. This sort of step missed our check against measurements. Against a barrier that we estimated from the measured lifetime of SiH₃ on Si(001) and an assumed prefactor, with zero-point terms added and the lowest of our mechanisms, r²SCAN+rVV10 was 0.34 eV too low (36% of its size). On the same structures the error was 0.34 eV (37%) in HSE06-D3(BJ), 0.53 eV (56%) in rev-vdW-DF2, 0.40 eV (43%) in RPBE. RPBE has no dispersion term, so can put a state that dispersion binds, as it does a large adsorbed molecule, far too high. The methods' agreement is therefore also counted without it."], "members": [{"member": "bridging neighbouring atoms of two dimers in one row (Ge and Ge)", "note": "Its own record lists a doubt.", "r²SCAN+rVV10": 0.75, "HSE06-D3(BJ)": 0.89, "rev-vdW-DF2": 0.83, "RPBE": 0.85}, {"member": "bridging the two atoms of one dimer (Ge and Ge)", "note": "Its own record lists a doubt. The program warned of one of its states in rev-vdW-DF2 and RPBE.", "r²SCAN+rVV10": -0.12, "HSE06-D3(BJ)": 0.0, "rev-vdW-DF2": 0.0, "RPBE": -0.04}], "agreement": {"margin": 0.03, "all methods but RPBE": {"on_each_member's_sign": {"agree": 1, "disagree": 0, "too_close_to_tell": 1}, "on_each_pair's_order": {"agree": 1, "disagree": 0}}, "all methods": {"on_each_member's_sign": {"agree": 1, "disagree": 0, "too_close_to_tell": 1}, "on_each_pair's_order": {"agree": 1, "disagree": 0}}, "HSE06-D3(BJ) against r²SCAN+rVV10": {"on_each_member's_sign": {"agree": 1, "disagree": 0, "too_close_to_tell": 1}, "on_each_pair's_order": {"agree": 1, "disagree": 0}, "mean_difference": 0.13, "mean_absolute_difference_as_percent_of_the_mean_size": 29.9, "mean_absolute_difference_in_changes_between_members_as_percent_of_their_mean_size": 2.3}, "rev-vdW-DF2 against r²SCAN+rVV10": {"on_each_member's_sign": {"agree": 1, "disagree": 0, "too_close_to_tell": 1}, "on_each_pair's_order": {"agree": 1, "disagree": 0}, "mean_difference": 0.1, "mean_absolute_difference_as_percent_of_the_mean_size": 23.0, "mean_absolute_difference_in_changes_between_members_as_percent_of_their_mean_size": 4.6}, "RPBE against r²SCAN+rVV10": {"on_each_member's_sign": {"agree": 2, "disagree": 0}, "on_each_pair's_order": {"agree": 1, "disagree": 0}, "mean_difference": 0.09, "mean_absolute_difference_as_percent_of_the_mean_size": 20.7, "mean_absolute_difference_in_changes_between_members_as_percent_of_their_mean_size": 2.3}}}]}